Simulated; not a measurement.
{"formula": "CaSn2Se4", "space_group": "Cmcm", "property": "Bader charges", "method": {"name": "r²SCAN+rVV10, with Bader's analysis of the density", "program": "our DFT code", "known_error": "In our tests on over 100 crystals, our DFT code's and VASP's mean charges of an element differed by 0.01 e in the median, and by about 0.3 e at most, in perchlorates, where our DFT code's match a calculation with all the electrons."}, "notes": ["Sites are numbered by element in the order of the structure's list, and are given only where an element's atoms differ by 0.05 e or more.", "A Bader charge is not an oxidation state: in a salt it's usually smaller, and in an alloy it also counts how the atoms share the space.", "Our own script averages the atoms' charges, and gives any maximum of the density on a bond between two like atoms of a non-metal or metalloid to those atoms.", "Electrons between the atoms, as in an electride, count as an atom's unless the density has a maximum there.", "The values leave out spin–orbit coupling."], "values": {"mean_charges_e": {"Ca": 1.52, "Sn": 1.16, "Se": -0.96}, "charges_of_unlike_sites_e": {"Se1": -0.86, "Se2": -1.03, "Se3": -0.97}, "mean_basin_volumes_Å3": {"Ca": 14.8, "Sn": 19.3, "Se": 32.0}}, "structure": {"cell": {"a": 4.026, "b": 13.071, "c": 13.801}, "sites": [["Ca", "4c", 0, 0.113, 0.25], ["Sn", "8f", 0, 0.3686, 0.0698], ["Se", "4a", 0, 0, 0], ["Se", "4c", 0, 0.4538, 0.25], ["Se", "8f", 0, 0.2729, 0.6163]], "relaxed_in": "r²SCAN+rVV10", "starting_structure": "a calculated one from the Alexandria database"}, "ground_state": {"method": "r²SCAN+rVV10", "program": "our DFT code", "energy_above_hull_meV_per_atom": 84, "magnetic_order": "none"}, "run_times": {"this_property": ["Our DFT code, r²SCAN+rVV10 single point with Bader charges (14 atoms, 288 k-points): 19 s on 16 vCPUs (AMD EPYC)."]}}